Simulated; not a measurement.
{"formula": "BaZrO3", "space_group": "Pm-3m", "property": "point defect", "of": {"defect": "N on O's site"}, "method": {"name": "r²SCAN supercell at one k-point, searched from several starting structures in PBEsol, relaxed in VASP, given its energies by single points in our DFT code, corrected for its size, and set against HSE06's band edges", "program": "VASP 6.6.1 for the supercells' structures, with our DFT code for their energies, our DFT code for the band edges and the permittivity, and pydefect 0.10.1 for the correction", "known_error": "Twenty-four acceptors' levels were 0.26 eV from measured ones on average, and mostly too deep; formation energies were 0.5 eV off for Schottky and Frenkel pairs, nearly all in halides, and a like calculation of neutral oxygen vacancies was 0.8 eV off. All those tests but the oxygen vacancies' had VASP's energies for the supercells, and not our DFT code's. The cells weren't relaxed again in our DFT code, which would usually change the energies only slightly. A capture's relaxation and emission peak are more sensitive to that."}, "notes": ["The remaining notes are on the crystal's structure and ground state.", "The gap in r²SCAN is typically 20 to 30% too narrow, by our tests."], "caution": "Some of these results are doubtful; see the notes after them.", "values": {"host_band_gap_eV": 4.69, "stable_charges": null, "transition_levels": [{"charges": "+3/+2", "above_valence_band_eV": 1.32, "below_conduction_band_eV": 3.36}, {"charges": "+2/+1", "above_valence_band_eV": null, "below_conduction_band_eV": null}, {"charges": "+1/0", "above_valence_band_eV": null, "below_conduction_band_eV": null}, {"charges": "0/-1", "above_valence_band_eV": 1.91, "below_conduction_band_eV": 2.78}], "formation_energy_with_fermi_level_at_valence_band_top_eV": {"+3": -2.42, "+2": -1.09, "+1": null, "0": 1.95, "-1": 3.85}, "formation_energy_with_fermi_level_in_mid_gap_eV": 1.51, "growth_for_these_energies": {"favours_the_defect": "most", "chemical_potentials_from_elements_at_0_K_eV": {"N": -1.03, "O": -4.63}, "in_equilibrium_with": ["N₂ gas at 1000 K and 1 bar", "solid BaZrN₂ from the Materials Project"]}, "unpaired_electrons": {"+3": 2, "+2": 1, "+1": 0, "0": 1, "-1": 0}, "capture_of_a_carrier": {"charge_before": 0, "captures": "electron", "zero_phonon_line_eV": 2.78, "relaxation_energy_eV": null, "mean_phonon_energy_meV": null, "huang_rhys_factor": null, "classical_barrier_to_nonradiative_capture_eV": null, "emission_peak_if_radiative_eV": null, "emission_width_at_300_K_eV": null}}, "structure": {"cell": {"a": 4.205}, "sites": [["Ba", "1a", 0, 0, 0], ["Zr", "1b", 0.5, 0.5, 0.5], ["O", "3c", 0, 0.5, 0.5]], "relaxed_in": "r²SCAN", "starting_structure": "a measured one from the Crystallography Open Database"}, "ground_state": {"method": "r²SCAN", "program": "our DFT code", "energy_above_hull_meV_per_atom": 0, "magnetic_order": "none"}, "notes_on_the_results": {"notes": ["Charges from +3 to −1 were calculated, in a supercell of 60 atoms whose images lie 10.3 Å apart. There, at one mean-value k-point, away from Γ, VASP relaxed 16 defect structures with PBEsol, and then, with r²SCAN, the best at each charge that the defect held. A relaxation stops, often at its first step in the second functional, once it is predicted to gain under 4 meV more in the first or 8 meV in the second, and that gain is counted. One that runs out of steps may have up to 50 meV left. The size correction (after Kumagai and Oba) uses a static permittivity of 54.", "Aligned by the mean electrostatic potential, HSE06's valence-band top lies 0.72 eV below r²SCAN's, and its conduction-band bottom 0.28 eV above r²SCAN's, whose gap is 3.68 eV with the supercell's settings. Unless it is said below, a deep level stays put while those edges move, so its depth changes by that edge's shift.", "The formation energies and levels are from single points in our DFT code with r²SCAN, at the same k-point, on the structures that VASP relaxed: the perfect cell's and the defect's at charges of +3, +2, +1, 0 and −1. The elements' energies are our DFT code's too, as the chemical potentials are. The structures, the spins, the orbitals that decide which states count and the relaxation that follows a capture are VASP's. So are r²SCAN's own gap and band edges above.", "At a charge of −1, it has 2 Zr at 2.05 Å, where O had 2 Zr at 2.10 Å. At a charge of 0, with one unpaired electron and 71% of the atoms' spin on one N, it has 2 Zr at 2.17 Å and 4 Ba at 2.94 to 3.05 Å, where O had 2 Zr at 2.10 Å and 4 Ba at 2.97 Å. At a charge of +2, with one unpaired electron and 84% of the atoms' spin on one N and one O, it has 1 O at 1.38 Å and 1 Zr at 2.23 Å, where O had 2 Zr at 2.10 Å, and one O atom has moved 1.5 Å towards the defect's site. At a charge of +3, with two unpaired electrons and 83% of the atoms' spin on one N and one O, it has 1 O at 1.28 Å, where O had 2 Zr at 2.10 Å, and lies 0.5 Å off the site, and one O atom has moved 1.4 Å towards the defect's site.", "At a charge of 0 the defect can capture an electron from the conduction-band bottom, which frees 2.78 eV. The energy that the atoms then give to phonons is too sensitive to the small forces that were left on the initial structure, so it isn't given, and nor is what follows from it. Any error in HSE06's gap passes into these energies.", "The closed shell at a charge of +1 came out unstable beside a stable open one, from whose structure it wasn't started. So a lower form or spin of it may have been missed, and its energy and levels aren't settled.", "These numbers aren't settled, and are only for information. The charges that came out stable are +3, +2, 0 and −1. With the Fermi level at the valence-band top, the formation energy came out at 0.89 eV at a charge of +1. Counted from the valence-band top, the runs put the level (+2/0) at 1.52 eV.", "N₂ and O₂ are taken as no richer than at 1000 K and 1 bar, and all else is at 0 K. With the Fermi level less than 0.81 eV above the valence-band top, or less than 0.83 eV below the conduction-band bottom, its energy is below zero, so it would form until it had pushed the Fermi level back.", "Its structure at a charge of +1 isn't described here, and may differ by bonds that are broken or made. No charge more positive than +3 was calculated, though it may reach one, so a level may be missing, and the formation energy too high. Each charge's spin was chosen in PBEsol, at a k-point that splits degenerate levels, so a higher one may be the true one. Only the nearest neighbours are listed, so longer bonds may be left out. HSE06 often makes so wide a gap too narrow, by a few tenths of an eV or, in the widest, by over 2 eV, so levels may lie further from one edge or both than is given, and one just inside the true gap may be missed. The edges' error also passes into the formation energies of charged states, and of those with a shallow or localised carrier."]}, "run_times": {"this_property": ["Our DFT code, r²SCAN single point, 7 runs: from 2 s (5 atoms, 128 k-points) to 66 s (60 atoms, 1 k-point, spin-polarised) on 4 vCPUs, summing to 4.3 min.", "Our DFT code, HSE06 single point with band energies (5 atoms, 5×5×5 k-mesh, bands at 1 k-point): 8 s on 16 vCPUs (AMD EPYC).", "Our DFT code, r²SCAN single point with band energies (5 atoms, 256 k-points, bands at 4 k-points): 4 s on 4 vCPUs (AMD EPYC).", "Our DFT code, r²SCAN DFPT Γ-point phonons, permittivity and Born charges with their ground state (5 atoms, 128 k-points, 128-point k-mesh for the density and further k-points of its own for the field's response): 17 s on 4 vCPUs (AMD EPYC).", "pydefect, finite-size charge corrections, 19 runs: 2 to 3 s each on 4 vCPUs, summing to 43 s.", "Its runs, timed or not, include those on the perfect crystal, and any on an element, but not those behind its hull of competing phases."]}}